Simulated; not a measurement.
{"formula": "Cs4Tc6Se13", "space_group": "C2/c", "property": "magnetic ground state among collinear orders", "method": {"name": "r²SCAN+rVV10", "program": "dft", "known_error": "On insulators without a U in our tests, it told rightly whether a magnet has a net moment or is an antiferromagnet in 124 of 135, missed measured ordered moments by 0.4 μB on average, and gave an order to 9 of 22 that really have none. Its competing phases and elements may have used any of our builds. Put on one zero, their energies agreed within 0.13 meV per atom in nine of ten, but about one magnetic run in fifty ended in another state."}, "caution": "Some of these results are doubtful; see the notes after them.", "values": {"magnetic_order": "none", "kind_of_order_is_decided_in_this_method": true, "net_moment_μB_per_formula_unit": 0.0}, "structure": {"cell": {"a": 10.307, "b": 17.821, "c": 14.144, "beta": 101}, "sites": [["Cs", "8f", 0.1998, 0.019, 0.2709], ["Cs", "8f", 0.2186, 0.3808, 0.4209], ["Tc", "8f", 0.135, 0.2166, 0.0749], ["Tc", "8f", 0.1458, 0.2058, 0.8931], ["Tc", "8f", 0.1534, 0.3385, 0.9767], ["Se", "4e", 0, 0.8623, 0.25], ["Se", "8f", 0.0064, 0.4609, 0.9307], ["Se", "8f", 0.0484, 0.1812, 0.3338], ["Se", "8f", 0.0515, 0.2608, 0.5549], ["Se", "8f", 0.1316, 0.0895, 0.9938], ["Se", "8f", 0.1448, 0.3433, 0.1526], ["Se", "8f", 0.1666, 0.3225, 0.8023]], "relaxed_in": "r²SCAN+rVV10", "starting_structure": "a calculated one from the Open Quantum Materials Database"}, "ground_state": {"method": "r²SCAN+rVV10", "program": "dft", "energy_above_hull_meV_per_atom": 0}, "notes_on_the_results": {"notes": ["No moments survive from a start with parallel spins.", "At its size, the gap in r²SCAN+rVV10 is typically 20 to 40% too narrow, by our tests, and can be under half the real one."]}}